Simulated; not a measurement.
{"formula": "Co2ScSnO6", "space_group": "R3", "property": "surface energy and band edges", "of": {"face": "(0 1 -1 2)", "terminations": ["2 O, with Co at 0.29 Å beneath it as cut", "O, with O at 0.18 Å and Sc at 0.42 Å beneath it as cut"]}, "method": {"name": "r²SCAN+U (U = 2.3 eV on Co) on a slab", "program": "dft"}, "notes": ["The cut breaks 7.0 Co–O (1.95 to 2.02 Å), 3.5 Sc–O (2.05 Å) and 3.5 Sn–O (2.04 Å) bonds per nm², for the two new faces together.", "The slab's two sides differ, so its energy and stress are their means, and any pair of numbers is in the order of the terminations.", "With a U, the d or f electrons at a face may have several states, and no other was sought.", "The slab is bare and stoichiometric. A learned potential (PET-OMat) chose its cut.", "The values leave out spin–orbit coupling.", "The remaining notes are on the crystal's structure and ground state.", "In our tests on oxides, the gap in r²SCAN with a U missed measured ones by 0.5 eV on average, and was about as often too wide as too narrow.", "r²SCAN+U can choose the wrong magnetic order, or give one to a crystal that really has none."], "caution": "Some of these results are doubtful; see the notes after them.", "values": {"mean_surface_energy_J_per_m2": null, "ionisation_energy_eV": null, "electron_affinity_eV": null}, "structure": {"cell": {"a": 5.152, "c": 13.982}, "sites": [["Co", "3a", 0, 0, 0], ["Co", "3a", 0, 0, 0.4823], ["Sc", "3a", 0, 0, 0.2022], ["Sn", "3a", 0, 0, 0.691], ["O", "9b", -0.0005, 0.2922, 0.0882], ["O", "9b", 0.0069, 0.6392, 0.262]], "relaxed_in": "r²SCAN+U (U = 2.3 eV on Co)", "starting_structure": "a calculated one from the Alexandria database", "slab": {"atoms": 50, "thickness_A": 18.8, "surface_cell": {"a": 5.15, "b": 5.53, "gamma": 90.0}}}, "ground_state": {"method": "r²SCAN+U", "program": "dft", "energy_above_hull_meV_per_atom": 65, "magnetic_order": "ferromagnetic"}, "notes_on_the_results": {"notes": ["Those differ slightly, which adds to the error of any difference between the runs, and can by itself fail a check.", "As cut, the slab has an electric field inside, from a polar cut or from charge that passes between its sides, and it wasn't relaxed. Another termination of this face needn't have one. Such a field tilts a slab's levels, and makes its energy depend on its thickness. So its figures are unreliable, and none is given as a value."], "on_the_method": {"known_error": "None applies, since it gives no value."}}, "run_times": {"this_property": ["The learned potential PET-OMat, first guess at the structure, which DFT may not use (10 atoms): 6 s on 4 vCPUs (Intel Xeon).", "The learned potential PET-OMat, screening and relaxations of candidate slabs, 5 runs (at most 96 atoms): from 94 s (1 face) to 6.3 min (14 faces) on 16 vCPUs, summing to 14 min.", "r²SCAN+U single point, 14 runs (spin-polarised): from 11 s (20 atoms, 54 k-points) to 33 min (50 atoms, 110 k-points, cell with vacuum) on 16 vCPUs, summing to 87 min.", "r²SCAN+U single point, 5 runs (10 atoms, spin-polarised): from 23 s (96 k-points) to 53 s (112 k-points) on 4 vCPUs (Intel Xeon), summing to 3.0 min.", "r²SCAN+U single point, 2 runs (spin-polarised, cell with vacuum): 7.4 min (60 atoms, 12 k-points) and 34 min (50 atoms, 16 k-points) on 16 vCPUs.", "r²SCAN+U single point (120 atoms, 6 k-points, spin-polarised, cell with vacuum): 6.1 h on 32 vCPUs (Intel Xeon).", "r²SCAN+U single point, with its SCF unconverged, 2 runs (50 atoms, 110 k-points, spin-polarised, cell with vacuum): 87 min to 2.9 h each on 32 vCPUs (Intel Xeon).", "r²SCAN+U single point, with its SCF unconverged (120 atoms, 6 k-points, spin-polarised, cell with vacuum): 45 min on 16 vCPUs (AMD EPYC).", "r²SCAN+U single point, out of memory (50 atoms, 110 k-points, spin-polarised, cell with vacuum): 10 s on 32 vCPUs (Intel Xeon).", "r²SCAN+U single point, unfinished (120 atoms, 48 k-points, spin-polarised, cell with vacuum): 54 min on 32 vCPUs (Intel Xeon).", "r²SCAN+U relaxation in a fixed cell, 3 runs (spin-polarised): from 10 s (10 atoms, 120 k-points, 5 steps) to 3.5 min (40 atoms, 9 k-points, cell with vacuum, 12 steps) on 16 vCPUs (AMD EPYC), summing to 5.5 min.", "r²SCAN+U single point with band energies (60 atoms, 12 k-points, bands at 29 k-points, spin-polarised, cell with vacuum): 4.9 min on 16 vCPUs (Intel Xeon).", "r²SCAN+U single point with band energies (10 atoms, 4×4×4 k-mesh, bands at 1 k-point, spin-polarised): 16 s on 4 vCPUs (Intel Xeon).", "HSE06 single point with band energies (10 atoms, 4×4×4 k-mesh, bands at 1 k-point, spin-polarised): 31 s on 16 vCPUs (AMD EPYC).", "HSE06 single point, with its SCF unconverged, 2 runs (40 atoms, 6 k-points, spin-polarised, cell with vacuum): 2.5 to 7.4 min each on 16 vCPUs (AMD EPYC).", "Together these used 422 vCPU-hours.", "These runs were for 7 cuts of its faces together."]}}